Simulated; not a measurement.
{"formula": "CuZnAs", "space_group": "P6_3mc", "property": "relaxed structure and formation energy", "method": {"name": "r²SCAN", "program": "dft", "known_error": "On compounds other than oxides and halides in our tests, it missed measured formation enthalpies by 0.06 eV per atom and volumes by 1.6% on average. Its competing phases and elements may have used any of our builds. Put on one zero, their energies agreed within 0.13 meV per atom in nine of ten, but about one magnetic run in fifty ended in another state."}, "notes": ["A learned potential took the relaxation's first steps, and DFT finished it. No distortion of lower symmetry was looked for, except any that an order of spins or orbitals brings, so the crystal may be unstable against one.", "The hull is built from a list of measured and predicted phases of these elements, in the same method. Most of those were relaxed by a learned potential and then loosely by DFT, which in a few left the potential's cell as it was.", "In our tests the cohesive energies of 22 transition metals missed by 0.4 eV per atom on average, and a compound carries its elements' errors in proportion.", "The states at the Fermi level are averaged over about 0.1 eV.", "The formation energy is relative to fcc Cu, hcp Zn and black As (not its usual form)."], "structure": {"cell": {"a": 4.146, "c": 7.148}, "sites": [["Cu", "2a", 0, 0, 0], ["Zn", "2b", "1/3", "2/3", 0.1188], ["As", "2b", "1/3", "2/3", 0.4588]], "relaxed_in": "r²SCAN", "before_relaxation": {"source": "a calculated one from the Alexandria database", "space_group": "P6_3mc", "cell": {"a": 4.192, "c": 7.305}, "sites": [["Cu", "2a", 0, 0, 0], ["Zn", "2b", "1/3", "2/3", 0.1207], ["As", "2b", "1/3", "2/3", 0.4576]]}}, "values": {"formation_energy_eV_per_atom": -0.106, "energy_above_hull_meV_per_atom": 51, "cohesive_energy_eV_per_atom": 2.85, "band_gap_eV": 0.0, "states_at_fermi_level_per_eV_per_atom": 0.04, "unenhanced_sommerfeld_coefficient_mJ_per_K2_per_mol_of_atoms": 0.1, "density_g_per_cm3": 6.36, "volume_Å3_per_atom": 17.73, "magnetic_order": "none", "dimensions_of_bonding": 3, "is_polar": true, "nearest_neighbours_Å": {"Cu–As": 2.41, "Zn–As": 2.43}, "neighbours": {"Cu": "3 As at 2.41 Å and 3 Zn at 2.54 Å", "Zn": "4 As (1 at 2.43 and 3 at 2.65 Å) and 3 Cu at 2.54 Å [ZnAs₄ tetrahedron, angles 103 to 116°]", "As": "3 Cu at 2.41 Å and 4 Zn (1 at 2.43 and 3 at 2.65 Å)"}, "shortest_distances_of_other_pairs_Å": {"Cu–Cu": 3.57}, "lowest_mixture_of_other_formulas": [{"formula": "Cu3Zn", "space_group": "Pm-3m", "share_of_atoms": 0.444, "formation_energy_eV_per_atom": -0.076, "structure_is_by_analogy": true}, {"formula": "ZnAs2", "space_group": "P2_1/c", "share_of_atoms": 0.417, "formation_energy_eV_per_atom": -0.223, "structure_is_from": "the Materials Project"}, {"formula": "Zn3As2", "space_group": "I4_1/acd", "share_of_atoms": 0.139, "formation_energy_eV_per_atom": -0.221, "structure_is_from": "the Materials Project"}], "energy_above_that_mixture_meV_per_atom": 51}, "notes_on_the_results": {"notes": ["Through its 3 As, Cu shares edges with 3 Zn, and corners with 6 Cu (Cu–As–Cu 119°) and 6 Zn. Through its 4 As, Zn shares edges with 3 Cu, and corners with 6 Cu and 12 Zn (Zn–As–Zn 103 to 116°).", "Another structure of this formula, one built by analogy in space group Pnma, lies 55 meV per atom above the crystal.", "No lower state came from starting with parallel spins.", "It has no gap, as the valence and conduction bands overlap, by at least 0.22 eV."]}, "run_times": {"relaxation_and_ground_state": ["The learned potential PET-MAD, first guess at the structure, which DFT may not use (6 atoms): 11 s on 4 vCPUs (Intel Xeon).", "r²SCAN single point, 5 runs (6 atoms): from 5 s (405 k-points, light settings) to 13 s (1,008 k-points) on 4 vCPUs, summing to 43 s.", "r²SCAN relaxation (6 atoms, 405 k-points, 6 steps): 15 s on 4 vCPUs (Intel Xeon).", "r²SCAN single point with band energies, 3 runs (6 atoms, 600 k-points): from 7 s (bands at 8 k-points) to 15 s (bands at 168 k-points) on 4 vCPUs, summing to 34 s.", "r²SCAN single point with band energies (6 atoms, 600 k-points, bands at 542 k-points): 24 s on 16 vCPUs (Intel Xeon).", "Together these used 13 vCPU-minutes."]}}